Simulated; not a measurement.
{"formula": "CuInSiS4", "space_group": "I-4", "property": "point defect", "of": {"defect": "S vacancy"}, "method": {"name": "DD-RSH-CAM supercell at one k-point, with the atoms held where r²SCAN left them after a search in PBEsol, and corrected for its size", "program": "VASP 6.6.1, with our DFT code for the band gap and the permittivities, and pydefect 0.10.1 for the correction", "known_error": "Seven anion vacancies' levels were 0.2 eV from measured ones on average."}, "notes": ["Charges from +2 to −2 were calculated, in a supercell of 56 atoms whose images lie 11.2 Å apart. There, at one mean-value k-point, away from Γ, VASP relaxed 14 defect structures with PBEsol, and then, with r²SCAN, the best at each charge that the defect held. A relaxation stops, often at its first step in the second functional, once it is predicted to gain under 4 meV more in the first or 8 meV in the second, and that gain is counted. One that runs out of steps may have up to 50 meV left. The size correction (after Kumagai and Oba) uses a static permittivity of 8.7 to 9.6 by axis.", "Only the nearest neighbours are listed, so longer bonds may be left out.", "The remaining notes are on the crystal's structure and ground state.", "r²SCAN puts Cu's and Ag's filled d levels too high, so such a compound's gap is typically 0.6 to 1.1 eV too narrow, and can close."], "caution": "Some of these results are doubtful; see the notes after them.", "values": {"host_band_gap_eV": 3.39, "stable_charges": [2, 0, -1, -2], "transition_levels": [{"charges": "+2/0", "above_valence_band_eV": 0.99, "below_conduction_band_eV": 2.4}, {"charges": "0/-1", "above_valence_band_eV": 3.14, "below_conduction_band_eV": 0.25}, {"charges": "-1/-2", "above_valence_band_eV": 3.36, "below_conduction_band_eV": 0.03}]}, "structure": {"cell": {"a": 5.597, "c": 9.74}, "sites": [["Cu", "2a", 0, 0, 0], ["In", "2b", 0, 0, 0.5], ["Si", "2c", 0, 0.5, 0.25], ["S", "8g", 0.2167, 0.2547, 0.1375]], "relaxed_in": "r²SCAN", "starting_structure": "a calculated one, made by putting other elements into a structure from the Materials Project or the Crystallography Open Database and relaxing it with the learned potential PET-OMat"}, "ground_state": {"method": "r²SCAN", "program": "our DFT code", "energy_above_hull_meV_per_atom": 0, "magnetic_order": "none"}, "notes_on_the_results": {"notes": ["VASP then ran DD-RSH-CAM on five of the defect's structures and on the perfect cell, with the atoms held. Those are the states that were stable in r²SCAN or might become so, and the hybrid hasn't tested any other charge. The valence-band top is the perfect cell's highest level, moved by r²SCAN's step from its k-point to the true top, and the gap of 3.4 eV is DD-RSH-CAM's by our DFT code. DD-RSH-CAM's share of exact exchange falls from 100% at short range to 16% at long range, which is the inverse of the crystal's electronic permittivity, and is half way between at 0.4 Å. In our tests DD-RSH-CAM gives Cu₂O its measured gap, but makes those of CuCl, CuBr and CuI 0.5 to 0.8 eV too wide.", "As the Fermi level rises through the gap, the defect's charge goes from +2 to 0, then −1, then −2. (+2/0) lies 0.99 eV above the valence-band top and 2.40 eV below the conduction-band bottom. It takes more than one electron at once (negative U), and there the charge +1 lies 0.88 eV higher. (0/−1) lies 3.14 eV above the valence-band top and 0.25 eV below the conduction-band bottom. (−1/−2) lies 3.36 eV above the valence-band top and 0.03 eV below the conduction-band bottom.", "Counting from the valence-band top, the study from r²SCAN's energies, in HSE06's gap of 2.7 eV, has (+2/0) at 0.58 eV; (0/−1) at 2.48 eV. That puts (+2/0) 2.14 eV and (0/−1) 0.24 eV below HSE06's conduction-band bottom.", "At a charge of +2, one In atom nearby moves 1.1 Å away from the site, and then has 4 S at 2.41 to 2.87 Å. At a charge of 0, its nearest Si (at first 2.13 Å away) moves about 0.1 Å inwards, its nearest Cu (at first 2.30 Å away) moves about 0.65 Å outwards, and its nearest In (at first 2.49 Å away) moves about 0.55 Å inwards. At a charge of −1, with one unpaired electron and 57% of the atoms' spin on one In and one Si, its nearest Si (at first 2.13 Å away) moves about 0.2 Å inwards, its nearest Cu (at first 2.30 Å away) moves about 0.55 Å outwards, and its nearest In (at first 2.49 Å away) moves about 0.7 Å inwards. At a charge of −2, one In atom nearby moves 1.0 Å towards the site, and then has 4 S at 2.87 to 3.49 Å and 1 Si at 3.12 Å.", "That near the conduction-band bottom, and at so high a charge, (−1/−2) may not lie in the gap at all, given the error of the correction for the cell's size.", "The charge −1 is stable by only 0.11 eV, which is within this method's error, so it may not be stable at all."]}, "run_times": {"this_property": ["Our DFT code, r²SCAN DFPT permittivity and Born charges with their ground state (7 atoms, 5×5×5 k-mesh, further k-points of its own for the field's response): 12 s on 16 vCPUs (AMD EPYC).", "Our DFT code, RPA@r²SCAN dielectric matrix at one q-point with its ground state (7 atoms, 4 k-points, 636 empty bands, 150 eV screening cutoff): 7 s on 16 vCPUs (AMD EPYC).", "Our DFT code, DD-RSH-CAM single point (7 atoms, 4×4×4 k-mesh): 18 s on 16 vCPUs (AMD EPYC).", "Our DFT code, DD-RSH-CAM's screened stand-in single point with band energies (7 atoms, 4×4×4 k-mesh, bands at 1 k-point): 35 s on 16 vCPUs (AMD EPYC).", "Our DFT code, r²SCAN single point (7 atoms, 4×4×4 k-mesh): 5 s on 4 vCPUs (Intel Xeon 6975P-C).", "Our DFT code, HSE06 single point with band energies (7 atoms, 4×4×4 k-mesh, bands at 1 k-point): 21 s on 16 vCPUs (AMD EPYC).", "Our DFT code, r²SCAN single point with band energies (7 atoms, 128 k-points, bands at 4 k-points): 6 s on 4 vCPUs (Intel Xeon 6975P-C).", "Our DFT code, r²SCAN DFPT Γ-point phonons, permittivity and Born charges with their ground state (7 atoms, 5×5×5 k-mesh, further k-points of its own for the field's response): 25 s on 16 vCPUs (AMD EPYC).", "pydefect, finite-size charge corrections, 18 runs: 2 to 3 s each on 4 vCPUs (Intel Xeon), summing to 37 s.", "Its runs, timed or not, include those on the perfect crystal, and the semilocal search for the defect's structures."]}}